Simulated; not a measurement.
{"formula": "MnPd3", "space_group": "I4/mmm", "property": "Raman spectrum", "method": {"name": "harmonic modes at Γ, from force constants by displacements in r²SCAN", "program": "The DFT code, with our own scripts for the modes and their symmetries", "known_error": "In our tests on 8 metals, half of 23 measured Raman lines were met within 2.1%, but three were 13 to 15% off."}, "notes": ["The lines' areas aren't calculated.", "Scattering by magnons is left out.", "The k-points can move a metal's low modes far: in our tests a denser mesh raised one by half in one metal, and made a large imaginary one real in another.", "The remaining notes are on the crystal's structure and ground state.", "r²SCAN can give a metal moments that are too large, or that the real one lacks, and can choose the wrong order."], "caution": "Some of these results are doubtful; see the notes after them.", "structure": {"cell": {"a": 3.897, "c": 15.654}, "sites": [["Mn", "4e", 0, 0, 0.1243], ["Pd", "4c", 0, 0.5, 0], ["Pd", "4d", 0, 0.5, 0.25], ["Pd", "4e", 0, 0, 0.3749]], "relaxed_in": "r²SCAN", "starting_structure": "a measured one from the Crystallography Open Database"}, "values": {"lines_allowed_by_symmetry": 6, "strongest_line_cm-1": null, "strongest_line_percent_of_area": null, "strongest_line_efficiency_1e-9_per_cm_per_sr": null, "total_efficiency_1e-9_per_cm_per_sr": null, "lines": [{"frequency_cm-1": 113, "symmetry": "Eg", "kinetic_energy_and_motion": "Pd 78%, Mn 22%"}, {"frequency_cm-1": 131, "symmetry": "B1g", "kinetic_energy_and_motion": "Pd 100%"}, {"frequency_cm-1": 164, "symmetry": "Eg", "kinetic_energy_and_motion": "Pd 51%, Mn 49%"}, {"frequency_cm-1": 164, "symmetry": "A1g", "kinetic_energy_and_motion": "Pd 78%, Mn 22%"}, {"frequency_cm-1": 183, "symmetry": "A1g", "kinetic_energy_and_motion": "Mn 78%, Pd 22%"}, {"frequency_cm-1": 204, "symmetry": "Eg", "kinetic_energy_and_motion": "Pd 72%, Mn 28%"}], "optical_modes_by_where_symmetry_allows_them": {"Raman": "2A1g + B1g + 3Eg", "infrared": "3A2u + 4Eu", "neither Raman nor infrared": "B2u"}}, "ground_state": {"method": "r²SCAN", "program": "dft", "energy_above_hull_meV_per_atom": 0, "magnetic_order": "antiferromagnetic"}, "notes_on_the_results": {"notes": ["In r²SCAN the crystal has no gap, so any laser would be in resonance.", "A separate calculation of its harmonic spectrum, by frozen waves, found no imaginary mode at its own wavevectors."]}, "run_times": {"this_property": ["r²SCAN finite-difference Γ-point phonons with their ground state (16 atoms, 392 k-points, spin-polarised): 22 min on 16 vCPUs (AMD EPYC)."]}}